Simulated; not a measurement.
{"formula": "Ca2AgCoN2", "space_group": "Pmmm", "property": "altermagnetism and spin splitting", "method": {"name": "r²SCAN", "program": "dft", "known_error": "Its classing of a given order agreed with a second analysis for all 137 antiferromagnets in our tests, so it is as sure as the calculated order and structure."}, "notes": ["The remaining notes are on the crystal's structure and ground state.", "r²SCAN can choose the wrong magnetic order, or give one to a crystal that really has none."], "caution": "The crystal's structure or ground state is in some doubt; see the notes after the results.", "values": {"is_altermagnet": false, "largest_spin_moment_within_a_sphere_μB": 1.37}, "structure": {"cell": {"a": 3.513, "b": 4.108, "c": 6.709}, "sites": [["Ag", "1a", 0, 0, 0], ["Ca", "2t", 0.5, 0.5, 0.2504], ["Co", "1c", 0, 0, 0.5], ["N", "1d", 0.5, 0, 0.5], ["N", "1e", 0, 0.5, 0]], "relaxed_in": "r²SCAN", "starting_structure": "a calculated one from the Open Quantum Materials Database"}, "ground_state": {"method": "r²SCAN", "program": "dft", "energy_above_hull_meV_per_atom": 130, "magnetic_order": "antiferromagnetic"}, "notes_on_the_results": {"notes": ["In the calculated order, spins are opposed in all of the Co–Co pairs at 3.51 Å and in all at 4.11 Å. The real crystal's pattern can be another.", "It isn't an altermagnet, since a translation takes one spin's atoms to the other's, which makes the two spins' bands the same at every k-point. None of the orders that were searched is one.", "The remaining notes are on the crystal's structure and ground state.", "Without a U, the gap in r²SCAN of a compound with moments on an open d shell can be several times too narrow."]}}